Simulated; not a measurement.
{"property": "adsorption energy", "adsorbate": "CF3I", "adsorbate_name": "trifluoroiodomethane", "adsorbate_formula": "CF3I", "surface": "bare Cu(111)", "series": ["Adsorption of compounds of C on bare Cu(111), changing the ligands", "Adsorption of CF3I on the metals, nitrides and oxides that meet in selective deposition, changing the surface"], "definition": "The energy of the slab with one adsorbate, less those of the relaxed clean slab and the free adsorbate, so that a negative one means binding. It has no zero-point, thermal or spin–orbit term.", "method": "Plane-wave PAW DFT, with a dipole correction and Gaussian smearing of 0.2 eV, extrapolated to none. r²SCAN+rVV10 relaxed the slabs at a cutoff of 570 eV with a shifted 2×2 mesh, and their energies are single points with a shifted 4×4 mesh. rev-vdW-DF2 and vdW-DF2 each relaxed the lowest structure and its references again, with no search of its own (so a looser form may be lower in it) and with the slab scaled to its own lattice, at 510 eV (570 for vdW-DF2). The free adsorbate is in a box, at Γ with 0.01 eV of smearing. The DFT code's cutoffs are the middle of a smooth edge, and its single points have its search for lower electronic states. The slab's runs have no spin.", "slab": "The slab was cut from the bulk crystal, with 4 atomic layers. The lowest 2 are held at the bulk's places. Its cell has 64 Cu, and one adsorbate on one side, which is 1.14 per nm².", "search": "The learned potential PET-MAD with D3 and another learned potential proposed poses from 208 starts and 48 further moves. DFT took a few steps in 10 trials, and went on to relax 4. The search was for the whole molecule, and didn't look for its reactions, whose products may lie much lower. Starts were put in contact, so a barrier may lie between the gas and a structure here.", "known_errors": "Against 16 measured energies of NH₃ and small organic molecules on Cu, Ag, Au and Pt, r²SCAN+rVV10 failed our check. It missed them by 0.22 eV on average (31% of their mean), always binding too strongly, and changes between like cases by 0.22 eV (42%). The other methods' errors in the energies were 11% in rev-vdW-DF2, 34% in vdW-DF2 and 55% in RPBE (4 cases). None of those adsorbates had F. Against the RPA on its own structures, on Cu, Ru, Mo and TiN, r²SCAN+rVV10 bound molecules more strongly by 0.42 eV on average (44%, in 38 cases), and atoms and radicals by 0.45 eV (12%, in 17). rev-vdW-DF2 did so by 21% and 13%. In 70 random cases, two searches that were at least as thorough as this one differed by over 0.05 eV in five (by up to 1.2 eV, or about 50%), and in a sixth only one of them found a minimum with the molecule whole. So a lower structure is missed in a few per cent or more. In 25 cases, 1.3 to 2 times the area moved the energy by 0.02 eV on average (1%), and 0.19 at most. On ten metallic faces two more held layers moved CO's and O's energies by 0.06 eV on average (2%), and by 0.13 at most.", "adsorption_energy_eV": {"r²SCAN+rVV10": -0.71, "rev-vdW-DF2": -0.55, "vdW-DF2": -0.35}, "agreement": "The 3 functionals agree on the sign. They span 0.36 eV, or 51% of r²SCAN+rVV10's value.", "log10_of_the_desorption_rate_per_s": {"about": "Only an estimate, which takes the binding energy for the barrier. Its prefactor of 1e16 per second is assumed, and could be off by two or three powers of ten. Each 0.1 eV of error in the energy is about another, and r²SCAN+rVV10 mostly binds too strongly, so the true rate is probably higher, and may lie outside the range. A reaction may come first.", "150 °C": {"r²SCAN+rVV10": 8, "range_over_the_functionals": [8, 12]}, "300 °C": {"r²SCAN+rVV10": 10, "range_over_the_functionals": [10, 13]}}, "in_r²SCAN+rVV10": {"geometry": {"about": "A bond here is a distance within 0.4 Å of the sum of two covalent radii, or 0.3 Å with H.", "binding": "Its I is bonded to 3 Cu of the surface, in a hollow with no atom of the next layer beneath it.", "bonds_to_the_surface": {"adsorbate I (which had bonds to 1 C) to surface Cu": {"ang": [2.67, 2.7, 2.94], "bond_index_ICOBI": [0.15, 0.14, 0.11]}}, "height_of_its_lowest_I_over_the_outermost_Cu_ang": 2.34, "its_most_changed_bonds_free_and_adsorbed_ang": {"I–C": [[2.16, 2.323]], "C–F": [[1.329, 1.327], [1.329, 1.328], [1.329, 1.329]]}, "largest_move_in_the_slab_but_for_H_ang": {"Cu": 0.04}, "shortest_distance_to_its_periodic_images_ang": 7.38}, "parts_of_the_energy_eV": {"straining_the_slab": 0.03, "straining_the_adsorbate": 0.14, "joining_the_two_in_those_shapes": -0.88}, "rVV10's_term_within_the_whole_eV": -0.36, "bader_charges_e": {"net_on_the_adsorbate's_atoms": -0.09, "at_its_closest_bonds_before_and_after": {"adsorbate I (which had bonds to 1 C)": [0.13, 0.06], "surface Cu": [-0.03, 0.04]}}, "dipole_of_the_free_adsorbate_debye": 0.61, "work_function_clean_and_covered_eV": [4.93, 4.59], "d_band_centre_of_the_clean_site_from_the_fermi_level_eV": {"Cu": -2.61}, "vibrations": {"about": "Harmonic and unscaled. The slab is fixed but for atoms bonded to the adsorbate (unless 6.5 or more times as heavy as their partner), so some modes are partly the slab's. The zero-point change is with all of it fixed. The adsorbed list has only modes with over 12% of their kinetic energy on the adsorbate, so it may lack the Cu–I stretching against the surface, in which mostly the slab's lighter atom moves. Modes against the surface are rough, and those under 100 cm⁻¹ aren't listed.", "free_per_cm": [1165, 1164, 1043, 742, 534, 534, 281, 266, 265], "adsorbed_per_cm": [1173, 1164, 992, 712, 520, 517, 216, 211, 170, 148], "change_of_zero_point_energy_on_adsorption_eV": -0.01}, "other_relaxed_structures": [{"binding": "Its I is bonded to 3 Cu of the surface, in a hollow with an atom of the next layer beneath it.", "closest_bonds": ["adsorbate I (which had bonds to 1 C) to surface Cu, 2.67 Å", "adsorbate I (which had bonds to 1 C) to surface Cu, 2.71 Å"], "energy_from_the_same_zero_eV": -0.71}], "structure": {"about": "In Å, from the slab's nearest atom, with z along the outward normal.", "cell_ang": [[10.07, 0.0, 0.0], [-5.035, 8.721, 0.0], [0.0, 0.0, 23.0]], "adsorbate": ["C -0.84 1.42 3.61", "F -1.63 2.41 3.22", "F -1.08 1.14 4.89", "F 0.43 1.78 3.46", "I -1.26 -0.46 2.31"], "nearest_atoms_of_the_slab": ["Cu 0.00 0.00 0.00", "Cu -2.57 0.00 0.00", "Cu -1.29 -2.23 -0.04", "Cu -1.28 2.20 -0.06", "Cu 1.24 2.18 -0.04", "Cu 1.25 -2.21 -0.04", "Cu -3.81 -2.20 -0.04", "Cu -2.54 4.36 -0.03", "Cu -3.81 2.18 -0.04", "Cu -0.02 4.36 -0.03"]}}, "as_the_other_functionals_relaxed_it": {"rev-vdW-DF2": {"lattice_longer_by_percent": 1.3, "bond_from_its_I_to_Cu_ang": 2.72}, "vdW-DF2": {"lattice_longer_by_percent": 5.4, "binding": "Its I is near enough to the surface's Cu for a long or partial bond.", "distance_from_its_I_to_Cu_ang": 3.33}}, "orbital_levels_from_the_vacuum_eV": {"about": "An empty level within 1.2 eV of the vacuum is left out.", "r²SCAN+rVV10": {"free_adsorbate": {"highest_filled": -7.35, "lowest_empty": -2.67}}}, "runs_below": "They are those on the slab with its adsorbate, and any that ran out of memory. The references' had like inputs, and are left out with their warnings. The first steps were stopped after six on purpose, which the DFT code can call a failure.", "run_times": ["relaxations with a learned potential, and not DFT (69 atoms): 20 s on one shared H100.", "search for poses with the learned potential PET-MAD-S 1.6.0 and D3 (69 atoms): 1,018 s on 16 vCPUs (AMD EPYC).", "r²SCAN+rVV10 first steps from several poses in the DFT code, 3 runs (69 atoms): 305 to 784 s each on 8 vCPUs (AMD EPYC).", "r²SCAN+rVV10 relaxation, 4 runs (69 atoms): 66 to 88 s each on 8 vCPUs (AMD EPYC).", "r²SCAN+rVV10 forces at displaced structures, for vibrations, in the DFT code (69 atoms): 1,955 s on 8 vCPUs (AMD EPYC).", "r²SCAN+rVV10 single point, 4 runs (69 atoms): 599 to 1,255 s each on 8 vCPUs (AMD EPYC).", "rev-vdW-DF2 relaxation (69 atoms): 106 s on 8 vCPUs (AMD EPYC).", "rev-vdW-DF2 single point (69 atoms): 73 s on 16 vCPUs (AMD EPYC).", "vdW-DF2 relaxation (69 atoms): 465 s on 8 vCPUs (AMD EPYC).", "vdW-DF2 single point (69 atoms): 77 s on 16 vCPUs (AMD EPYC)."]}